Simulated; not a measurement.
{"formula": "Ba3CrSb2O9", "space_group": "P-3m1", "property": "Bader charges", "method": {"name": "r²SCAN+U (U = 1 eV on Cr), with Bader's analysis of the density", "program": "our DFT code", "known_error": "In our tests on over 100 crystals, our DFT code's and VASP's mean charges of an element differed by 0.01 e in the median, and by about 0.3 e at most, in perchlorates, where our DFT code's match a calculation with all the electrons."}, "notes": ["A Bader charge is not an oxidation state: in a salt it's usually smaller, and in an alloy it also counts how the atoms share the space.", "Our own script averages the atoms' charges, and gives any maximum of the density on a bond between two like atoms of a non-metal or metalloid to those atoms.", "Electrons between the atoms, as in an electride, count as an atom's unless the density has a maximum there.", "The values leave out spin–orbit coupling.", "The remaining notes are on the crystal's structure and ground state.", "r²SCAN+U can choose the wrong magnetic order, or give one to a crystal that really has none."], "caution": "The crystal's structure or ground state is in some doubt; see the notes after the results.", "values": {"mean_charges_e": {"Ba": 1.59, "Cr": 1.83, "Sb": 2.79, "O": -1.35}, "mean_basin_volumes_Å3": {"Ba": 21.3, "Cr": 8.3, "Sb": 9.8, "O": 12.8}}, "structure": {"cell": {"a": 5.797, "c": 7.109}, "sites": [["Ba", "1a", 0, 0, 0], ["Ba", "2d", "1/3", "2/3", 0.3382], ["Cr", "1b", 0, 0, 0.5], ["Sb", "2d", "1/3", "2/3", 0.8244], ["O", "3e", 0.5, 0, 0], ["O", "6i", 0.1673, 0.8327, 0.6679]], "relaxed_in": "r²SCAN+U (U = 1 eV on Cr)", "starting_structure": "a calculated one from the Alexandria database"}, "ground_state": {"method": "r²SCAN+U", "program": "our DFT code", "energy_above_hull_meV_per_atom": 40, "magnetic_order": "ferromagnetic"}, "notes_on_the_results": {"notes": ["The remaining notes are on the crystal's structure and ground state.", "The ground state's Fermi level lies about 1.4 eV above a gap of about 0.4 eV, with 1 electron between them for every 15 atoms.", "The crystal comes out as a metal with its U, which suits insulators: a U favours moments, and an order of charges or orbitals that would open a gap can be missed."]}, "run_times": {"this_property": ["Our DFT code, r²SCAN+U single point with Bader charges (15 atoms, 576 k-points, spin-polarised): 27 s on 16 vCPUs (AMD EPYC)."]}}